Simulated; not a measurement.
{"material": "Zr₂Cu on AlGaAs₂(110)", "family": "metallic compounds on III–V and II–VI semiconductors", "design": {"semiconductor": "AlGaAs2", "face": "(110)", "contact": "Zr2Cu"}, "name": "Zr₂Cu on AlGaAs₂(110)", "semiconductor": "AlGaAs2", "semiconductor_face": "(110)", "contact": "Zr2Cu", "contact_structure": "relaxed from COD 1524981", "contact_space_group": "I4/mmm", "spin": "none, so any magnetic order is left out", "terminating_element": null, "segregated_element": null, "method": "Periodic cells of alternating semiconductor and contact, each with two interfaces and its own orientation of the contact, which takes the strain. The learned potential PET-MAD chose each cell's endings and arrangement. Our DFT code then relaxed all but the semiconductor's middle in r²SCAN (PAW, 480 eV). A barrier joins r²SCAN's Fermi level to the bulk's HSE06 band edges through the electrostatic potential in that middle, with spin–orbit coupling in the valence edge. It and the interface energy are means of the cell's two interfaces. The interface energy is against the bulk semiconductor and the strained contact, whose strain energy is the learned potential's, at the chemical potentials given, which are in the middle of any range that is left free, and against the pure element for any added atoms. That with no reservoir has each cell at the potentials that favour it least, of those that the two crystals allow with the difference between the two mixed elements held as given. A relaxation has settled once its forces are under 0.12 eV/Å and the next step promises under 0.03 eV, or once they are under 0.35 eV/Å and two steps have gained under 0.03 eV.", "check_against_measurements": {"summary": "This method failed its comparison with measurements on such contacts. Against 47 published barriers of cleanly laid contacts on III–V crystals, nearly all pure metals and two on an antimony-covered face, it was 0.30 eV off (root mean square), and 0.19 eV too low on average. The difference between two contacts on one crystal was 0.22 eV off, which is worse than the 0.17 eV of predicting none, though the difference between two semiconductors under one metal did beat that. These compounds, the ordered alloys and interface energies are unchecked. So these values are this method's, and aren't known to be a real contact's.", "properties": {}}, "notes": ["arsenic's chemical potential is against its layers as r²SCAN relaxed them, which lie much further apart than in grey arsenic", "every interface is clean and at 0 K; the search lets the outer 3 to 4 Å of each crystal mix, which for a reactive metal can take up most or all of the contact, as that may be only 11 Å thick", "the search is short and can miss the lowest arrangement, and the barriers have no image lowering or band bending", "the k-mesh is shifted to leave out the zone's centre, so states at a band's very edge aren't sampled; a negative barrier means that the Fermi level lies in the band, and its size is rough", "VASP supplied the band edges' small steps from the k-mesh to the true extrema, and the spin–orbit shift", "the two mixed elements' chemical potentials differ as the energies of formation of AlAs and GaAs do, or as nearly as the contact allows", "AlGaAs₂ is an ordered crystal, which stands for the alloy with equal parts", "a parent compound's calculated gap is 0.2 to 0.4 eV too narrow, so this crystal's is probably narrower than the real alloy's"], "caution": "Some of these results are doubtful; see the notes after them.", "electron_barrier_eV": 0.63, "hole_barrier_eV": 1.11, "hse06_band_gap_eV": 1.74, "interface_energy_J_per_m2": -0.61, "interface_energy_with_no_reservoir_J_per_m2": -0.38, "values_are": "means over the cells", "cells_without_a_result": 0, "barrier_standard_error_eV": 0.1, "barrier_standard_error_is": "from the difference between a cell's two interfaces", "chemical_potentials_against_the_elements_eV": {"Al": -0.79, "Ga": -0.45, "As": -0.45, "Zr": -0.1, "Cu": -0.2}, "cells": [{"contact_face": "(101)", "contact_strains_percent": [-0.2, -2.7], "area_angstrom2": 91.0, "formula": "Al28As61Cu20Ga30Zr51", "electron_barrier_eV": 0.47, "hole_barrier_eV": 1.27, "interface_energy_J_per_m2": -0.72, "rough_electron_barriers_at_the_semiconductors_upper_and_lower_faces_from_the_field_in_its_middle_eV": [0.74, 0.2], "k_mesh": [4, 4, 1], "largest_force_eV_per_angstrom": 0.063, "relaxation_settled": true, "thickest_mixed_layer_angstrom": 4.6, "contact_atoms": 71, "contact_atoms_over_3.6_angstrom_from_the_semiconductors": 25, "structure_from_the_learned_potential": {"lattice_angstrom": [[8.029, 5.667, 0.0], [-8.029, 5.667, 0.0], [5.411, 0.778, 44.074]], "species": ["Zr", "Zr", "Zr", "Zr", "Zr", "Cu", "Cu", "Cu", "Cu", "Ga", "Ga", "Cu", "As", "Zr", "Zr", "Zr", "Zr", "Zr", "Zr", "Zr", "Zr", "As", "As", "As", "As", "Zr", "As", "As", "As", "As", "Al", "Al", "Al", "Al", "As", "As", "Ga", "As", "Ga", "As", "Ga", "Ga", "Al", "Al", "Al", "Al", "As", "As", "As", "As", "Ga", "As", "Ga", "As", "Ga", "As", "Ga", "As", "Al", "Al", "Al", "Al", "As", "As", "As", "As", "Ga", "As", "Ga", "As", "Ga", "As", "Ga", "As", "Al", "Al", "Al", "Al", "As", "As", "As", "As", "Ga", "As", "Ga", "As", "Ga", "As", "Ga", "As", "Al", "Al", "Al", "Al", "As", "As", "As", "As", "Ga", "As", "Ga", "As", "Ga", "As", "Ga", "As", "As", "As", "As", "As", "Al", "Al", "Al", "Al", "Ga", "Ga", "Ga", "As", "Ga", "As", "As", "As", "As", "As", "Al", "Al", "As", "As", "Al", "Zr", "Al", "Zr", "Ga", "Zr", "Ga", "Ga", "Zr", "Ga", "As", "Zr", "As", "Zr", "Zr", "Cu", "Zr", "Cu", "Zr", "Zr", "Zr", "Zr", "As", "Cu", "As", "Cu", "Cu", "Zr", "Zr", "Zr", "Zr", "Zr", "Zr", "Zr", "Zr", "Zr", "Zr", "Cu", "Cu", "Cu", "Cu", "Cu", "Zr", "Zr", "Zr", "Zr", "Zr", "Zr", "Zr", "Zr", "Zr", "Zr", "Cu", "Cu", "Cu", "Cu", "Cu", "Zr", "Zr", "Zr", "Zr", "Zr"], "cartesian_positions_angstrom": [[2.836, 3.126, -18.226], [-1.918, 8.866, -18.063], [0.094, 3.408, -18.829], [1.988, 8.841, -18.049], [-2.661, 3.104, -18.188], [5.851, 5.931, -16.982], [1.914, 5.772, -17.079], [-1.874, 5.79, -17.009], [-5.889, 6.033, -16.825], [-4.019, 4.593, -16.344], [0.013, 10.339, -16.624], [0.016, 4.449, -16.388], [4.031, 4.565, -16.24], [0.021, 7.449, -15.799], [3.905, 7.451, -15.826], [-0.072, 1.79, -16.004], [-3.847, 7.457, -15.816], [-1.883, 4.488, -14.478], [1.858, 4.48, -14.473], [-1.81, 10.13, -14.495], [1.856, 10.131, -14.484], [1.98, 1.616, -14.208], [-2.05, 7.275, -13.978], [2.093, 7.266, -13.986], [6.022, 7.264, -14.128], [0.022, 6.907, -12.468], [3.956, 4.435, -12.259], [-3.935, 4.453, -12.261], [0.001, 4.182, -12.228], [0.015, 9.946, -12.178], [2.105, 2.749, -12.043], [-2.193, 8.639, -11.872], [-2.094, 2.763, -12.009], [2.233, 8.634, -11.88], [-6.014, 7.059, -10.038], [-1.997, 7.069, -10.0], [4.021, 5.637, -10.114], [2.016, 7.075, -9.999], [-4.008, 5.643, -10.113], [6.023, 7.056, -10.02], [0.006, 11.303, -10.092], [0.009, 5.549, -10.002], [2.04, 2.808, -8.021], [-2.036, 2.813, -8.014], [-1.992, 8.524, -7.987], [1.997, 8.527, -7.985], [-4.012, 4.251, -8.075], [4.016, 4.248, -8.076], [0.002, 9.926, -8.06], [0.005, 4.185, -8.016], [-4.015, 5.667, -6.022], [2.007, 7.089, -6.022], [8.029, 5.667, -6.022], [-2.007, 7.089, -6.022], [0.0, 5.667, -6.022], [-2.007, 1.422, -6.022], [4.015, 5.667, -6.022], [2.007, 1.422, -6.022], [2.007, 8.5, -4.015], [-2.007, 8.5, -4.015], [-2.007, 2.833, -4.015], [2.007, 2.833, -4.015], [-4.015, 4.245, -4.015], [0.0, 9.911, -4.015], [0.0, 4.245, -4.015], [4.015, 4.245, -4.015], [-4.015, 5.667, -2.007], [2.007, 7.089, -2.007], [8.029, 5.667, -2.007], [-2.007, 7.089, -2.007], [0.0, 5.667, -2.007], [-2.007, 1.422, -2.007], [4.015, 5.667, -2.007], [2.007, 1.422, -2.007], [2.007, 8.5, 0.0], [-2.007, 8.5, 0.0], [-2.007, 2.833, 0.0], [2.007, 2.833, 0.0], [-4.015, 4.245, 0.0], [0.0, 9.911, 0.0], [0.0, 4.245, 0.0], [4.015, 4.245, 0.0], [-4.015, 5.667, 2.007], [2.007, 7.089, 2.007], [8.029, 5.667, 2.007], [-2.007, 7.089, 2.007], [0.0, 5.667, 2.007], [-2.007, 1.422, 2.007], [4.015, 5.667, 2.007], [2.007, 1.422, 2.007], [2.007, 8.5, 4.015], [-2.007, 8.5, 4.015], [-2.007, 2.833, 4.015], [2.007, 2.833, 4.015], [-4.015, 4.245, 4.015], [0.0, 9.911, 4.015], [0.0, 4.245, 4.015], [4.015, 4.245, 4.015], [-4.015, 5.667, 6.022], [2.007, 7.089, 6.022], [8.029, 5.667, 6.022], [-2.007, 7.089, 6.022], [0.0, 5.667, 6.022], [-2.007, 1.422, 6.022], [4.015, 5.667, 6.022], [2.007, 1.422, 6.022], [4.008, 4.246, 7.996], [0.015, 4.207, 7.999], [-0.008, 9.904, 8.046], [-4.034, 4.224, 8.057], [-2.014, 8.515, 7.998], [2.013, 2.812, 8.031], [1.987, 8.488, 8.055], [-2.014, 2.825, 8.055], [0.09, 5.763, 9.85], [3.971, 5.775, 9.894], [-4.103, 5.672, 10.03], [-2.03, 7.011, 9.929], [0.061, 11.246, 10.098], [-6.074, 7.125, 10.08], [6.086, 7.066, 10.122], [2.024, 7.236, 10.191], [4.112, 4.113, 11.72], [0.098, 4.539, 12.032], [-1.953, 8.308, 11.996], [-1.737, 2.876, 12.149], [-0.03, 9.883, 12.166], [-3.918, 4.542, 12.234], [1.944, 2.703, 12.228], [0.722, 7.231, 12.785], [3.705, 7.872, 12.902], [5.845, 5.818, 13.23], [2.922, 5.569, 13.525], [-1.885, 5.681, 13.682], [-5.185, 6.375, 13.722], [0.171, 1.476, 13.968], [4.027, 3.152, 14.277], [-2.264, 2.676, 14.654], [-1.304, 8.145, 14.68], [0.92, 4.064, 14.708], [2.176, 8.123, 14.929], [0.522, 10.203, 14.94], [-4.226, 4.477, 15.51], [5.936, 4.48, 15.859], [3.892, 6.351, 16.089], [-1.543, 4.496, 16.165], [0.392, 6.603, 16.306], [-5.894, 7.087, 16.389], [-0.961, 1.23, 16.515], [-2.726, 6.961, 16.703], [3.861, 3.622, 17.066], [-0.633, 8.926, 17.406], [0.411, 3.479, 17.372], [2.23, 8.551, 17.441], [-2.989, 2.921, 17.456], [2.143, 5.256, 18.522], [0.783, 10.901, 18.487], [-4.241, 5.204, 18.662], [5.548, 5.213, 18.623], [-1.185, 5.186, 18.828], [-2.572, 7.816, 19.602], [0.521, 7.703, 19.53], [2.366, 2.201, 19.445], [3.82, 7.642, 19.542], [-0.898, 2.072, 19.572], [-2.61, 3.849, 20.863], [0.718, 4.073, 20.849], [2.202, 9.612, 20.753], [3.76, 4.399, 20.636], [-0.796, 9.987, 20.595], [5.495, 6.213, 21.805], [-7.214, 6.262, 21.624], [2.121, 6.267, 21.715], [-4.109, 6.108, 21.687], [-1.02, 6.104, 21.821], [-2.532, 8.701, 22.511], [0.522, 8.704, 22.744], [2.431, 3.009, 22.709], [3.768, 8.587, 22.849], [-0.863, 2.901, 22.833], [-2.558, 4.672, 23.99], [0.815, 4.88, 23.807], [-5.88, 4.993, 23.747], [3.649, 5.388, 23.687], [-0.689, 11.097, 23.685], [5.452, 7.242, 25.088], [0.987, 1.45, 25.014], [1.953, 7.096, 25.048], [-3.941, 7.006, 24.696], [-1.095, 7.0, 24.786]]}, "structure_relaxed_in_r2scan": {"lattice_angstrom": [[8.029, 5.667, 0.0], [-8.029, 5.667, 0.0], [5.437, 0.73, 44.043]], "species": ["Zr", "Zr", "Zr", "Zr", "Zr", "Cu", "Cu", "Cu", "Cu", "Ga", "Ga", "Cu", "As", "Zr", "Zr", "Zr", "Zr", "Zr", "Zr", "Zr", "Zr", "As", "As", "As", "As", "Zr", "As", "As", "As", "As", "Al", "Al", "Al", "Al", "As", "As", "Ga", "As", "Ga", "As", "Ga", "Ga", "Al", "Al", "Al", "Al", "As", "As", "As", "As", "Ga", "As", "Ga", "As", "Ga", "As", "Ga", "As", "Al", "Al", "Al", "Al", "As", "As", "As", "As", "Ga", "As", "Ga", "As", "Ga", "As", "Ga", "As", "Al", "Al", "Al", "Al", "As", "As", "As", "As", "Ga", "As", "Ga", "As", "Ga", "As", "Ga", "As", "Al", "Al", "Al", "Al", "As", "As", "As", "As", "Ga", "As", "Ga", "As", "Ga", "As", "Ga", "As", "As", "As", "As", "As", "Al", "Al", "Al", "Al", "Ga", "Ga", "Ga", "As", "Ga", "As", "As", "As", "As", "As", "Al", "Al", "As", "As", "Al", "Zr", "Al", "Zr", "Ga", "Zr", "Ga", "Ga", "Zr", "Ga", "As", "Zr", "As", "Zr", "Zr", "Cu", "Zr", "Cu", "Zr", "Zr", "Zr", "Zr", "As", "Cu", "As", "Cu", "Cu", "Zr", "Zr", "Zr", "Zr", "Zr", "Zr", "Zr", "Zr", "Zr", "Zr", "Cu", "Cu", "Cu", "Cu", "Cu", "Zr", "Zr", "Zr", "Zr", "Zr", "Zr", "Zr", "Zr", "Zr", "Zr", "Cu", "Cu", "Cu", "Cu", "Cu", "Zr", "Zr", "Zr", "Zr", "Zr"], "cartesian_positions_angstrom": [[2.835, 3.15, -18.187], [-1.904, 8.859, -18.044], [0.087, 3.392, -18.906], [1.985, 8.834, -18.024], [-2.655, 3.132, -18.14], [5.841, 6.0, -16.879], [1.914, 5.83, -17.058], [-1.875, 5.876, -16.976], [-5.879, 6.12, -16.743], [-4.019, 4.653, -16.331], [0.013, 10.407, -16.643], [0.002, 4.491, -16.446], [4.023, 4.604, -16.233], [0.026, 7.503, -15.758], [3.865, 7.53, -15.813], [-0.082, 1.886, -16.07], [-3.815, 7.525, -15.794], [-1.812, 4.534, -14.451], [1.771, 4.555, -14.459], [-1.781, 10.112, -14.458], [1.816, 10.123, -14.467], [1.97, 1.631, -14.235], [-2.053, 7.285, -13.931], [2.104, 7.294, -13.931], [6.023, 7.263, -14.156], [0.022, 6.912, -12.416], [3.93, 4.427, -12.274], [-3.926, 4.451, -12.277], [0.004, 4.171, -12.179], [0.013, 9.929, -12.176], [2.106, 2.727, -12.063], [-2.209, 8.656, -11.859], [-2.107, 2.745, -12.028], [2.238, 8.654, -11.854], [-6.014, 7.052, -10.04], [-1.984, 7.074, -9.998], [4.008, 5.627, -10.134], [1.998, 7.07, -9.996], [-3.999, 5.639, -10.132], [6.019, 7.046, -10.026], [0.005, 11.291, -10.107], [0.003, 5.51, -9.973], [2.047, 2.801, -8.041], [-2.044, 2.802, -8.036], [-1.989, 8.521, -8.008], [1.995, 8.521, -8.007], [-4.015, 4.259, -8.066], [4.019, 4.256, -8.065], [0.003, 9.936, -8.044], [0.002, 4.173, -7.985], [-4.015, 5.667, -6.022], [2.007, 7.089, -6.022], [8.029, 5.667, -6.022], [-2.007, 7.089, -6.022], [0.0, 5.667, -6.022], [-2.007, 1.422, -6.022], [4.015, 5.667, -6.022], [2.007, 1.422, -6.022], [2.007, 8.5, -4.015], [-2.007, 8.5, -4.015], [-2.007, 2.833, -4.015], [2.007, 2.833, -4.015], [-4.015, 4.245, -4.015], [0.0, 9.911, -4.015], [0.0, 4.245, -4.015], [4.015, 4.245, -4.015], [-4.015, 5.667, -2.007], [2.007, 7.089, -2.007], [8.029, 5.667, -2.007], [-2.007, 7.089, -2.007], [0.0, 5.667, -2.007], [-2.007, 1.422, -2.007], [4.015, 5.667, -2.007], [2.007, 1.422, -2.007], [2.007, 8.5, 0.0], [-2.007, 8.5, 0.0], [-2.007, 2.833, 0.0], [2.007, 2.833, 0.0], [-4.015, 4.245, 0.0], [0.0, 9.911, 0.0], [0.0, 4.245, 0.0], [4.015, 4.245, 0.0], [-4.015, 5.667, 2.007], [2.007, 7.089, 2.007], [8.029, 5.667, 2.007], [-2.007, 7.089, 2.007], [0.0, 5.667, 2.007], [-2.007, 1.422, 2.007], [4.015, 5.667, 2.007], [2.007, 1.422, 2.007], [2.007, 8.5, 4.015], [-2.007, 8.5, 4.015], [-2.007, 2.833, 4.015], [2.007, 2.833, 4.015], [-4.015, 4.245, 4.015], [0.0, 9.911, 4.015], [0.0, 4.245, 4.015], [4.015, 4.245, 4.015], [-4.015, 5.667, 6.022], [2.007, 7.089, 6.022], [8.029, 5.667, 6.022], [-2.007, 7.089, 6.022], [0.0, 5.667, 6.022], [-2.007, 1.422, 6.022], [4.015, 5.667, 6.022], [2.007, 1.422, 6.022], [3.986, 4.257, 7.988], [-0.005, 4.216, 7.996], [-0.023, 9.921, 8.035], [-4.059, 4.222, 8.026], [-2.031, 8.526, 8.004], [1.992, 2.816, 8.047], [1.962, 8.486, 8.067], [-2.029, 2.831, 8.056], [0.062, 5.767, 9.87], [3.928, 5.805, 9.89], [-4.127, 5.669, 10.014], [-2.06, 7.012, 9.904], [0.02, 11.255, 10.113], [-6.1, 7.13, 10.095], [6.044, 7.092, 10.11], [1.979, 7.251, 10.19], [4.123, 4.089, 11.652], [0.111, 4.586, 12.08], [-1.974, 8.248, 12.006], [-1.76, 2.968, 12.103], [-0.054, 9.866, 12.166], [-3.916, 4.532, 12.209], [1.947, 2.735, 12.244], [0.736, 7.264, 12.872], [3.754, 7.901, 13.038], [5.869, 5.872, 13.206], [2.97, 5.546, 13.388], [-1.871, 5.719, 13.777], [-5.097, 6.331, 13.707], [0.208, 1.543, 13.975], [4.03, 3.099, 14.25], [-2.193, 2.742, 14.627], [-1.276, 8.146, 14.739], [1.04, 4.106, 14.823], [2.182, 8.199, 14.986], [0.514, 10.226, 14.933], [-4.185, 4.481, 15.649], [5.915, 4.495, 15.811], [3.869, 6.356, 15.987], [-1.486, 4.493, 16.216], [0.405, 6.691, 16.388], [-5.914, 7.058, 16.372], [-0.945, 1.258, 16.488], [-2.751, 7.004, 16.744], [3.8, 3.683, 16.939], [-0.646, 8.986, 17.405], [0.467, 3.457, 17.434], [2.252, 8.571, 17.48], [-2.976, 2.83, 17.445], [2.15, 5.28, 18.556], [0.799, 10.9, 18.476], [-4.222, 5.225, 18.726], [5.532, 5.233, 18.57], [-1.172, 5.19, 18.861], [-2.534, 7.814, 19.63], [0.519, 7.736, 19.572], [2.441, 2.216, 19.484], [3.841, 7.667, 19.591], [-0.879, 2.044, 19.587], [-2.573, 3.799, 20.9], [0.756, 4.043, 20.888], [2.211, 9.59, 20.828], [3.78, 4.442, 20.635], [-0.787, 10.062, 20.586], [5.515, 6.205, 21.805], [-7.154, 6.267, 21.611], [2.103, 6.28, 21.739], [-4.068, 6.084, 21.708], [-0.998, 6.082, 21.835], [-2.508, 8.646, 22.499], [0.49, 8.69, 22.767], [2.506, 2.992, 22.715], [3.775, 8.556, 22.85], [-0.819, 2.867, 22.828], [-2.532, 4.598, 24.024], [0.856, 4.805, 23.808], [-5.867, 4.939, 23.718], [3.66, 5.377, 23.668], [-0.655, 11.106, 23.679], [5.478, 7.211, 25.099], [1.023, 1.43, 24.979], [1.972, 7.041, 25.027], [-3.919, 6.957, 24.724], [-1.068, 6.942, 24.802]]}}, {"contact_face": "(001)", "contact_strains_percent": [1.7, -4.0], "area_angstrom2": 91.0, "formula": "Al26As57Cu18Ga28Zr54", "electron_barrier_eV": 0.74, "hole_barrier_eV": 1.0, "interface_energy_J_per_m2": -0.68, "rough_electron_barriers_at_the_semiconductors_upper_and_lower_faces_from_the_field_in_its_middle_eV": [0.81, 0.66], "k_mesh": [4, 2, 1], "largest_force_eV_per_angstrom": 0.058, "relaxation_settled": true, "thickest_mixed_layer_angstrom": 3.5, "contact_atoms": 72, "contact_atoms_over_3.6_angstrom_from_the_semiconductors": 30, "structure_from_the_learned_potential": {"lattice_angstrom": [[4.015, 5.667, 0.0], [-12.044, 5.667, 0.0], [2.417, 0.7, 42.768]], "species": ["Zr", "Zr", "Zr", "Zr", "Zr", "Zr", "Zr", "Zr", "Zr", "Ga", "Ga", "As", "Ga", "Zr", "Zr", "Zr", "Zr", "Zr", "As", "Zr", "Zr", "Zr", "As", "As", "As", "Ga", "Zr", "As", "As", "As", "As", "Al", "Al", "Al", "Al", "As", "Ga", "As", "Ga", "As", "As", "Ga", "Ga", "Al", "Al", "Al", "Al", "As", "As", "As", "As", "Ga", "As", "Ga", "As", "Ga", "As", "Ga", "As", "Al", "Al", "Al", "Al", "As", "As", "As", "As", "Ga", "As", "Ga", "As", "Ga", "As", "Ga", "As", "Al", "Al", "Al", "Al", "As", "As", "As", "As", "Ga", "As", "Ga", "As", "Ga", "As", "Ga", "As", "Al", "Al", "Al", "Al", "As", "As", "As", "As", "Ga", "As", "Ga", "As", "Ga", "As", "Ga", "As", "As", "As", "As", "As", "Al", "Al", "Al", "Al", "As", "Ga", "Ga", "Ga", "As", "Ga", "As", "Zr", "Al", "As", "Zr", "Zr", "Al", "Zr", "Zr", "Zr", "As", "Zr", "Zr", "Zr", "As", "As", "As", "Zr", "Zr", "Zr", "Zr", "Zr", "Zr", "Zr", "Zr", "Zr", "Cu", "Cu", "Cu", "Cu", "Cu", "Cu", "Cu", "Cu", "Cu", "Zr", "Zr", "Zr", "Zr", "Zr", "Zr", "Zr", "Zr", "Zr", "Zr", "Zr", "Zr", "Zr", "Zr", "Zr", "Zr", "Zr", "Zr", "Cu", "Cu", "Cu", "Cu", "Cu", "Cu", "Cu", "Cu", "Cu"], "cartesian_positions_angstrom": [[-0.27, 0.958, -18.751], [-8.705, 9.147, -18.467], [-9.135, 6.093, -18.5], [-5.966, 5.61, -18.318], [-3.335, 1.847, -18.413], [-2.336, 8.188, -18.327], [0.402, 4.406, -18.367], [-5.512, 8.635, -18.365], [-2.646, 5.043, -18.244], [-1.275, 2.65, -16.894], [-7.067, 10.481, -16.749], [-4.57, 3.901, -16.596], [-7.849, 4.393, -16.577], [-10.628, 7.677, -16.379], [-4.132, 6.866, -16.184], [2.328, 5.576, -16.115], [-7.44, 7.402, -16.051], [-0.814, 6.866, -15.725], [0.017, 4.208, -15.431], [-2.631, 4.193, -14.714], [-5.564, 10.174, -14.458], [-6.1, 4.524, -14.397], [-9.395, 7.216, -14.023], [1.328, 7.115, -14.007], [-5.627, 7.282, -13.942], [-2.845, 7.109, -13.837], [-0.067, 1.746, -13.707], [-7.889, 10.291, -12.343], [-4.103, 4.273, -12.242], [-0.149, 4.112, -12.186], [-7.929, 4.428, -12.13], [-9.813, 8.707, -12.086], [-2.067, 8.429, -11.906], [-5.943, 8.656, -11.91], [-2.237, 2.684, -11.875], [-9.983, 7.249, -10.08], [-4.038, 5.662, -10.138], [-5.996, 7.158, -10.003], [-7.936, 11.405, -10.11], [-1.983, 6.986, -9.976], [-2.084, 1.25, -9.956], [-8.026, 5.786, -10.07], [-0.049, 5.44, -10.035], [-2.068, 2.785, -8.022], [-2.011, 8.496, -8.016], [-9.994, 8.532, -8.002], [-5.994, 8.552, -7.984], [-4.036, 4.251, -8.088], [-8.006, 4.289, -8.081], [-7.991, 9.963, -8.079], [-0.033, 4.148, -7.984], [-8.029, 5.667, -6.022], [-6.022, 7.089, -6.022], [-4.015, 5.667, -6.022], [-2.007, 7.089, -6.022], [4.015, 5.667, -6.022], [-10.037, 7.089, -6.022], [0.0, 5.667, -6.022], [-2.007, 1.422, -6.022], [-6.022, 8.5, -4.015], [-6.022, 2.833, -4.015], [2.007, 2.833, -4.015], [-2.007, 2.833, -4.015], [-8.029, 4.245, -4.015], [-4.015, 4.245, -4.015], [-8.029, 9.911, -4.015], [0.0, 4.245, -4.015], [-8.029, 5.667, -2.007], [-6.022, 7.089, -2.007], [-4.015, 5.667, -2.007], [-2.007, 7.089, -2.007], [4.015, 5.667, -2.007], [-10.037, 7.089, -2.007], [0.0, 5.667, -2.007], [-2.007, 1.422, -2.007], [-6.022, 8.5, 0.0], [-6.022, 2.833, 0.0], [-10.037, 8.5, 0.0], [-2.007, 2.833, 0.0], [-8.029, 4.245, 0.0], [-4.015, 4.245, 0.0], [-8.029, 9.911, 0.0], [0.0, 4.245, 0.0], [-8.029, 5.667, 2.007], [-6.022, 7.089, 2.007], [-4.015, 5.667, 2.007], [-2.007, 7.089, 2.007], [4.015, 5.667, 2.007], [-10.037, 7.089, 2.007], [0.0, 5.667, 2.007], [-2.007, 1.422, 2.007], [-6.022, 8.5, 4.015], [-6.022, 2.833, 4.015], [-10.037, 8.5, 4.015], [-2.007, 2.833, 4.015], [-8.029, 4.245, 4.015], [-4.015, 4.245, 4.015], [-8.029, 9.911, 4.015], [0.0, 4.245, 4.015], [-8.029, 5.667, 6.022], [-6.022, 7.089, 6.022], [-4.015, 5.667, 6.022], [-2.007, 7.089, 6.022], [4.015, 5.667, 6.022], [-10.037, 7.089, 6.022], [0.0, 5.667, 6.022], [-2.007, 1.422, 6.022], [0.026, 4.187, 7.886], [-7.92, 4.181, 8.01], [-4.161, 4.296, 8.014], [-8.015, 9.929, 8.063], [-5.97, 8.56, 8.01], [-2.081, 2.982, 8.0], [-10.029, 8.442, 8.068], [-2.002, 8.353, 8.038], [-1.848, 6.794, 10.029], [0.1, 5.013, 10.139], [-4.495, 5.451, 10.212], [-7.207, 4.468, 10.391], [-5.634, 7.955, 10.458], [2.907, 6.239, 10.421], [-2.331, 2.842, 10.482], [-8.146, 8.941, 10.582], [1.023, 2.383, 10.516], [-8.798, 6.351, 10.812], [-3.478, 7.654, 12.102], [-0.036, 7.123, 11.986], [-5.331, 3.896, 12.259], [-2.639, 4.883, 12.283], [-5.37, 9.93, 12.452], [1.705, 4.574, 12.425], [-7.781, 10.981, 12.553], [-6.648, 6.568, 12.674], [-0.908, 2.304, 12.985], [-9.851, 7.312, 13.064], [-7.118, 3.954, 14.057], [-0.476, 5.035, 13.849], [-3.553, 2.983, 14.127], [-7.908, 8.886, 14.6], [-1.876, 7.249, 14.895], [-5.089, 8.206, 15.238], [-4.832, 5.212, 15.031], [-11.612, 5.99, 15.191], [1.333, 6.444, 15.363], [-8.38, 5.91, 15.378], [1.181, 3.346, 15.362], [-1.884, 4.076, 15.871], [-9.958, 7.227, 17.154], [-6.217, 10.105, 16.961], [-6.377, 6.584, 16.998], [-0.664, 1.977, 16.965], [2.798, 4.98, 17.133], [-4.231, 2.911, 16.794], [-0.55, 5.916, 17.202], [-6.825, 3.722, 16.718], [-3.405, 6.382, 16.992], [-8.358, 5.46, 18.702], [-4.793, 8.119, 18.656], [-5.209, 4.921, 18.7], [-11.552, 6.122, 18.849], [-7.966, 8.58, 18.408], [1.421, 6.973, 18.75], [0.785, 3.73, 18.574], [-1.73, 7.598, 18.794], [-2.24, 4.371, 18.912], [-9.73, 7.44, 20.755], [-6.229, 9.861, 20.828], [-6.675, 6.846, 20.832], [-0.767, 2.465, 20.998], [2.643, 4.836, 20.764], [-3.906, 3.107, 21.094], [-0.38, 5.651, 20.895], [-7.035, 3.681, 20.971], [-3.524, 6.287, 20.95], [0.947, 3.935, 22.705], [-11.617, 6.013, 22.368], [-8.144, 8.841, 22.612], [-2.078, 4.574, 22.669], [1.469, 6.728, 22.586], [-5.314, 5.08, 22.616], [-1.656, 7.369, 22.742], [-8.441, 5.425, 22.52], [-4.876, 8.081, 22.608]]}, "structure_relaxed_in_r2scan": {"lattice_angstrom": [[4.015, 5.667, 0.0], [-12.044, 5.667, 0.0], [2.422, 0.819, 42.816]], "species": ["Zr", "Zr", "Zr", "Zr", "Zr", "Zr", "Zr", "Zr", "Zr", "Ga", "Ga", "As", "Ga", "Zr", "Zr", "Zr", "Zr", "Zr", "As", "Zr", "Zr", "Zr", "As", "As", "As", "Ga", "Zr", "As", "As", "As", "As", "Al", "Al", "Al", "Al", "As", "Ga", "As", "Ga", "As", "As", "Ga", "Ga", "Al", "Al", "Al", "Al", "As", "As", "As", "As", "Ga", "As", "Ga", "As", "Ga", "As", "Ga", "As", "Al", "Al", "Al", "Al", "As", "As", "As", "As", "Ga", "As", "Ga", "As", "Ga", "As", "Ga", "As", "Al", "Al", "Al", "Al", "As", "As", "As", "As", "Ga", "As", "Ga", "As", "Ga", "As", "Ga", "As", "Al", "Al", "Al", "Al", "As", "As", "As", "As", "Ga", "As", "Ga", "As", "Ga", "As", "Ga", "As", "As", "As", "As", "As", "Al", "Al", "Al", "Al", "As", "Ga", "Ga", "Ga", "As", "Ga", "As", "Zr", "Al", "As", "Zr", "Zr", "Al", "Zr", "Zr", "Zr", "As", "Zr", "Zr", "Zr", "As", "As", "As", "Zr", "Zr", "Zr", "Zr", "Zr", "Zr", "Zr", "Zr", "Zr", "Cu", "Cu", "Cu", "Cu", "Cu", "Cu", "Cu", "Cu", "Cu", "Zr", "Zr", "Zr", "Zr", "Zr", "Zr", "Zr", "Zr", "Zr", "Zr", "Zr", "Zr", "Zr", "Zr", "Zr", "Zr", "Zr", "Zr", "Cu", "Cu", "Cu", "Cu", "Cu", "Cu", "Cu", "Cu", "Cu"], "cartesian_positions_angstrom": [[-0.352, 0.828, -18.794], [-8.675, 9.058, -18.504], [-9.146, 6.067, -18.614], [-6.005, 5.572, -18.306], [-3.449, 1.899, -18.491], [-2.38, 8.162, -18.307], [0.455, 4.484, -18.318], [-5.491, 8.568, -18.43], [-2.662, 5.114, -18.252], [-1.302, 2.589, -16.961], [-7.014, 10.467, -16.822], [-4.568, 3.889, -16.631], [-7.971, 4.411, -16.6], [-10.647, 7.646, -16.422], [-4.182, 6.795, -16.152], [2.407, 5.474, -16.077], [-7.462, 7.344, -16.077], [-0.804, 6.86, -15.772], [-0.067, 4.199, -15.497], [-2.666, 4.227, -14.687], [-5.636, 10.219, -14.43], [-6.094, 4.528, -14.455], [-9.404, 7.253, -14.029], [1.354, 7.126, -14.064], [-5.667, 7.319, -13.928], [-2.845, 7.122, -13.871], [-0.057, 1.788, -13.762], [-7.887, 10.295, -12.304], [-4.11, 4.271, -12.214], [-0.153, 4.108, -12.182], [-7.93, 4.442, -12.141], [-9.822, 8.718, -12.072], [-2.061, 8.432, -11.917], [-5.934, 8.66, -11.894], [-2.239, 2.674, -11.897], [-9.965, 7.253, -10.063], [-4.039, 5.664, -10.128], [-5.994, 7.16, -9.991], [-7.934, 11.433, -10.105], [-1.992, 6.997, -9.97], [-2.089, 1.262, -9.956], [-8.014, 5.778, -10.086], [-0.059, 5.458, -10.047], [-2.066, 2.789, -8.029], [-2.016, 8.497, -8.021], [-9.996, 8.54, -8.002], [-5.993, 8.554, -7.987], [-4.036, 4.257, -8.076], [-8.005, 4.3, -8.076], [-7.991, 9.976, -8.071], [-0.035, 4.166, -7.984], [-8.029, 5.667, -6.022], [-6.022, 7.089, -6.022], [-4.015, 5.667, -6.022], [-2.007, 7.089, -6.022], [4.015, 5.667, -6.022], [-10.037, 7.089, -6.022], [0.0, 5.667, -6.022], [-2.007, 1.422, -6.022], [-6.022, 8.5, -4.015], [-6.022, 2.833, -4.015], [2.007, 2.833, -4.015], [-2.007, 2.833, -4.015], [-8.029, 4.245, -4.015], [-4.015, 4.245, -4.015], [-8.029, 9.911, -4.015], [0.0, 4.245, -4.015], [-8.029, 5.667, -2.007], [-6.022, 7.089, -2.007], [-4.015, 5.667, -2.007], [-2.007, 7.089, -2.007], [4.015, 5.667, -2.007], [-10.037, 7.089, -2.007], [0.0, 5.667, -2.007], [-2.007, 1.422, -2.007], [-6.022, 8.5, 0.0], [-6.022, 2.833, 0.0], [-10.037, 8.5, 0.0], [-2.007, 2.833, 0.0], [-8.029, 4.245, 0.0], [-4.015, 4.245, 0.0], [-8.029, 9.911, 0.0], [0.0, 4.245, 0.0], [-8.029, 5.667, 2.007], [-6.022, 7.089, 2.007], [-4.015, 5.667, 2.007], [-2.007, 7.089, 2.007], [4.015, 5.667, 2.007], [-10.037, 7.089, 2.007], [0.0, 5.667, 2.007], [-2.007, 1.422, 2.007], [-6.022, 8.5, 4.015], [-6.022, 2.833, 4.015], [-10.037, 8.5, 4.015], [-2.007, 2.833, 4.015], [-8.029, 4.245, 4.015], [-4.015, 4.245, 4.015], [-8.029, 9.911, 4.015], [0.0, 4.245, 4.015], [-8.029, 5.667, 6.022], [-6.022, 7.089, 6.022], [-4.015, 5.667, 6.022], [-2.007, 7.089, 6.022], [4.015, 5.667, 6.022], [-10.037, 7.089, 6.022], [0.0, 5.667, 6.022], [-2.007, 1.422, 6.022], [0.025, 4.168, 7.848], [-7.913, 4.155, 7.982], [-4.155, 4.322, 8.052], [-8.014, 9.964, 8.073], [-5.992, 8.578, 8.003], [-2.08, 2.977, 8.01], [-10.019, 8.448, 8.076], [-1.974, 8.346, 8.042], [-1.825, 6.736, 9.978], [0.14, 5.012, 10.09], [-4.669, 5.526, 10.24], [-7.226, 4.514, 10.362], [-5.638, 7.992, 10.443], [2.901, 6.272, 10.426], [-2.305, 2.878, 10.493], [-8.151, 8.962, 10.598], [1.015, 2.35, 10.502], [-8.816, 6.367, 10.742], [-3.44, 7.658, 12.008], [-0.023, 7.112, 11.943], [-5.322, 3.887, 12.245], [-2.642, 4.891, 12.245], [-5.367, 9.937, 12.416], [1.688, 4.549, 12.378], [-7.79, 10.938, 12.562], [-6.645, 6.538, 12.605], [-0.905, 2.278, 13.01], [-9.841, 7.307, 13.028], [-7.139, 3.962, 14.006], [-0.466, 5.032, 13.841], [-3.541, 3.026, 14.063], [-7.89, 8.869, 14.55], [-1.826, 7.32, 14.828], [-5.078, 8.166, 15.146], [-4.93, 5.118, 15.125], [-11.654, 5.991, 15.166], [1.35, 6.472, 15.302], [-8.401, 5.888, 15.336], [1.208, 3.367, 15.357], [-1.927, 4.099, 15.858], [-9.998, 7.207, 17.118], [-6.24, 10.092, 16.919], [-6.417, 6.664, 16.974], [-0.668, 1.98, 16.936], [2.761, 5.033, 17.144], [-4.217, 2.866, 16.831], [-0.514, 5.923, 17.151], [-6.857, 3.582, 16.785], [-3.38, 6.46, 16.909], [-8.377, 5.476, 18.637], [-4.812, 8.114, 18.625], [-5.204, 4.926, 18.601], [-11.555, 6.149, 18.871], [-8.005, 8.61, 18.405], [1.441, 6.978, 18.795], [0.75, 3.732, 18.586], [-1.689, 7.54, 18.843], [-2.236, 4.36, 18.878], [-9.675, 7.422, 20.772], [-6.24, 9.85, 20.836], [-6.675, 6.846, 20.78], [-0.685, 2.487, 21.067], [2.605, 4.794, 20.761], [-3.856, 3.104, 21.113], [-0.402, 5.626, 20.973], [-7.028, 3.747, 20.872], [-3.581, 6.283, 20.897], [1.042, 4.039, 22.862], [-11.64, 5.966, 22.339], [-8.234, 8.97, 22.742], [-2.194, 4.694, 22.714], [1.544, 6.678, 22.544], [-5.287, 5.063, 22.619], [-1.808, 7.483, 22.675], [-8.465, 5.412, 22.538], [-4.756, 8.123, 22.58]]}}, {"contact_face": "(101)", "contact_strains_percent": [1.8, -0.6], "area_angstrom2": 113.8, "formula": "Al31As69Cu24Ga34Zr59", "electron_barrier_eV": 0.68, "hole_barrier_eV": 1.06, "interface_energy_J_per_m2": -0.43, "rough_electron_barriers_at_the_semiconductors_upper_and_lower_faces_from_the_field_in_its_middle_eV": [0.62, 0.73], "depth_of_the_deepest_atom_whose_bonding_differs_from_the_bulks_angstrom": 4.0, "k_mesh": [4, 2, 1], "largest_force_eV_per_angstrom": 0.066, "relaxation_settled": true, "thickest_mixed_layer_angstrom": 4.2, "contact_atoms": 83, "contact_atoms_over_3.6_angstrom_from_the_semiconductors": 34, "structure_from_the_learned_potential": {"lattice_angstrom": [[-8.029, 5.667, 0.0], [-4.015, -11.333, 0.0], [-0.729, 0.449, 40.196]], "species": ["Zr", "Zr", "Zr", "Zr", "Zr", "Zr", "Cu", "Cu", "Cu", "As", "Cu", "Cu", "Cu", "As", "Ga", "Zr", "Zr", "Zr", "Ga", "Zr", "Ga", "Zr", "Zr", "Zr", "Zr", "As", "Ga", "Zr", "As", "As", "Al", "Al", "As", "As", "Zr", "As", "Al", "Al", "Al", "As", "As", "As", "As", "Ga", "Ga", "As", "As", "As", "Ga", "Ga", "Ga", "Al", "Al", "Al", "Al", "As", "Al", "As", "As", "As", "As", "Ga", "As", "Ga", "As", "Ga", "As", "Ga", "As", "Ga", "As", "Al", "Al", "Al", "Al", "Al", "As", "As", "As", "As", "As", "Ga", "As", "Ga", "As", "Ga", "As", "Ga", "As", "Ga", "As", "Al", "Al", "Al", "Al", "Al", "As", "As", "As", "As", "As", "Ga", "As", "Ga", "As", "Ga", "As", "Ga", "As", "Ga", "As", "Al", "Al", "Al", "Al", "Al", "As", "As", "As", "As", "As", "Ga", "As", "Ga", "As", "Ga", "As", "Ga", "As", "Ga", "As", "As", "As", "As", "As", "Al", "Al", "Al", "As", "Al", "Al", "Ga", "Ga", "Ga", "As", "Zr", "Ga", "As", "As", "As", "Ga", "Zr", "Al", "Zr", "As", "As", "Zr", "Zr", "Zr", "Zr", "Zr", "As", "Zr", "Zr", "Zr", "Zr", "As", "Zr", "As", "Cu", "Cu", "Cu", "Cu", "Cu", "Cu", "Zr", "Zr", "Zr", "Zr", "Zr", "Zr", "Zr", "Zr", "Zr", "Zr", "Zr", "Zr", "Cu", "Cu", "Cu", "Cu", "Cu", "Cu", "Zr", "Zr", "Zr", "Zr", "Zr", "Zr", "Zr", "Zr", "Zr", "Zr", "Zr", "Zr", "Cu", "Cu", "Cu", "Cu", "Cu", "Cu", "Zr", "Zr", "Zr", "Zr", "Zr", "Zr"], "cartesian_positions_angstrom": [[-11.485, -3.91, -18.165], [-4.218, -2.237, -17.862], [-6.877, -0.514, -17.805], [-6.201, -7.859, -17.802], [-9.073, -5.96, -17.699], [-1.534, -4.007, -17.527], [-9.421, -1.295, -17.025], [-1.723, 0.894, -16.69], [-4.5, -5.083, -16.643], [-4.661, 2.965, -16.492], [-6.378, -2.998, -16.498], [-7.87, 3.787, -16.416], [-6.748, 1.608, -16.149], [-2.306, -1.661, -15.943], [-11.399, -5.338, -15.943], [-9.163, -3.681, -15.719], [-4.065, -8.078, -15.573], [-4.458, 0.109, -15.405], [-2.365, -5.563, -15.388], [-6.902, -6.024, -15.244], [-6.695, -9.006, -14.991], [-7.747, -0.794, -14.651], [-4.182, -3.15, -14.54], [-8.77, 2.328, -14.34], [-5.971, 4.137, -14.267], [-6.941, -3.48, -14.205], [-4.48, -5.8, -13.951], [-1.389, 0.118, -13.882], [-6.331, 1.355, -13.731], [-10.894, -4.354, -13.683], [-5.677, -7.939, -12.929], [-2.098, -5.333, -12.916], [-4.014, -1.126, -12.524], [-7.895, -6.902, -12.465], [-4.062, 1.665, -12.314], [-8.038, 4.079, -12.238], [-6.004, -2.686, -12.019], [-2.195, -2.781, -11.982], [-9.94, -2.924, -11.878], [-8.057, -1.341, -11.947], [-3.726, -6.945, -11.733], [-2.028, 1.444, -10.244], [-5.975, 1.588, -10.195], [-7.984, -5.743, -10.203], [-8.11, 5.554, -10.161], [-6.021, -4.207, -10.069], [-10.048, -4.415, -10.0], [-2.022, -4.137, -9.928], [-7.972, 0.144, -10.012], [-4.007, -5.555, -9.772], [-4.06, 0.136, -9.758], [-6.04, -8.564, -8.093], [-5.978, 2.828, -8.064], [-10.021, -2.875, -8.046], [-6.094, -2.837, -8.027], [-7.988, -7.091, -8.108], [-1.966, -2.773, -7.94], [-8.003, 4.254, -8.056], [-8.052, -1.377, -8.06], [-4.043, -1.479, -7.995], [-4.024, -7.156, -7.964], [-8.029, -5.667, -6.022], [-6.022, 1.422, -6.022], [-8.029, 0.0, -6.022], [-10.037, -4.245, -6.022], [-4.015, -5.667, -6.022], [-6.022, -9.911, -6.022], [-4.015, 0.0, -6.022], [-6.022, -4.245, -6.022], [0.0, 0.0, -6.022], [-2.007, -4.245, -6.022], [-6.022, 2.833, -4.015], [-10.037, -2.833, -4.015], [-6.022, -8.5, -4.015], [-6.022, -2.833, -4.015], [-2.007, -2.833, -4.015], [-8.029, -7.089, -4.015], [-8.029, -1.422, -4.015], [-4.015, -7.089, -4.015], [-4.015, -1.422, -4.015], [-8.029, 4.245, -4.015], [-8.029, -5.667, -2.007], [-6.022, 1.422, -2.007], [-8.029, 0.0, -2.007], [-10.037, -4.245, -2.007], [-4.015, -5.667, -2.007], [-6.022, -9.911, -2.007], [-4.015, 0.0, -2.007], [-6.022, -4.245, -2.007], [0.0, 0.0, -2.007], [-2.007, -4.245, -2.007], [-6.022, 2.833, 0.0], [-10.037, -2.833, 0.0], [-6.022, -8.5, 0.0], [-6.022, -2.833, 0.0], [-2.007, -2.833, 0.0], [-8.029, -7.089, 0.0], [-8.029, -1.422, 0.0], [-4.015, -7.089, 0.0], [-4.015, -1.422, 0.0], [-8.029, 4.245, 0.0], [-8.029, -5.667, 2.007], [-6.022, 1.422, 2.007], [-8.029, 0.0, 2.007], [-10.037, -4.245, 2.007], [-4.015, -5.667, 2.007], [-6.022, -9.911, 2.007], [-4.015, 0.0, 2.007], [-6.022, -4.245, 2.007], [0.0, 0.0, 2.007], [-2.007, -4.245, 2.007], [-6.022, 2.833, 4.015], [-10.037, -2.833, 4.015], [-6.022, -8.5, 4.015], [-6.022, -2.833, 4.015], [-2.007, -2.833, 4.015], [-8.029, -7.089, 4.015], [-8.029, -1.422, 4.015], [-4.015, -7.089, 4.015], [-4.015, -1.422, 4.015], [-8.029, 4.245, 4.015], [-8.029, -5.667, 6.022], [-6.022, 1.422, 6.022], [-8.029, 0.0, 6.022], [-10.037, -4.245, 6.022], [-4.015, -5.667, 6.022], [-6.022, -9.911, 6.022], [-4.015, 0.0, 6.022], [-6.022, -4.245, 6.022], [0.0, 0.0, 6.022], [-2.007, -4.245, 6.022], [-8.033, -1.749, 7.839], [-7.927, -7.038, 7.989], [-4.004, -1.409, 8.104], [-8.03, 4.452, 8.106], [-5.928, -8.509, 8.003], [-1.885, -2.759, 8.018], [-10.18, -2.926, 8.078], [-3.982, -7.025, 8.025], [-6.065, 2.916, 8.126], [-5.902, -2.984, 8.092], [-5.006, 0.698, 9.065], [-7.248, -0.212, 9.554], [-7.689, -5.488, 10.054], [-8.994, 1.654, 10.014], [-4.159, 3.094, 10.394], [-0.378, -0.255, 10.465], [-5.847, -9.515, 10.316], [-5.299, -4.213, 10.287], [-10.517, -3.5, 10.55], [-9.938, -0.654, 10.588], [-7.924, -2.808, 10.546], [-6.988, 3.068, 10.888], [-4.667, -6.879, 10.649], [-5.368, 0.886, 11.615], [-2.589, -1.52, 11.649], [-5.188, -1.767, 11.593], [-9.747, -5.79, 12.073], [-3.018, -4.199, 12.04], [-7.964, 0.303, 12.319], [-4.309, -9.404, 12.579], [-7.554, -7.632, 12.957], [-3.131, 0.829, 13.055], [-6.455, -4.911, 12.788], [-9.961, -1.998, 12.972], [-8.502, 4.41, 13.2], [-7.292, -2.299, 13.243], [-6.008, 2.624, 13.491], [-4.259, -6.4, 13.433], [-3.132, -1.86, 14.092], [-5.584, -0.119, 14.161], [-5.669, -8.049, 14.482], [-8.581, 1.953, 14.404], [-10.564, -4.509, 14.36], [-8.369, -6.052, 14.511], [-5.44, -2.746, 15.218], [-2.97, -4.723, 15.181], [-8.306, -0.745, 15.354], [-5.159, -10.521, 15.466], [-7.934, -8.585, 15.641], [-6.625, 4.565, 15.661], [-5.856, -5.75, 16.022], [-3.925, -0.216, 16.311], [-8.396, -3.771, 15.784], [-6.657, 1.552, 16.407], [-3.193, -7.767, 15.909], [-1.418, -2.134, 16.377], [-6.37, -1.126, 17.448], [-8.313, -6.296, 17.22], [-9.161, 1.044, 17.503], [-10.864, -4.528, 17.164], [-3.851, -2.888, 17.532], [-5.697, -8.307, 17.181], [-4.377, 2.081, 18.526], [-6.361, -3.705, 18.272], [-7.054, 3.852, 18.488], [-9.019, -1.724, 18.242], [-1.595, 0.22, 18.427], [-3.639, -5.542, 18.213], [-6.412, -6.634, 19.292], [-4.366, -0.881, 19.42], [-9.131, -4.719, 19.244], [-7.127, 0.852, 19.456], [-3.736, -8.449, 19.152], [-1.822, -2.829, 19.528], [-6.878, -1.884, 20.183], [-8.949, -7.202, 20.384], [-9.716, 0.211, 20.477], [-11.585, -5.531, 20.312], [-4.461, -3.651, 20.246], [-6.468, -9.358, 20.452], [-4.9, 1.334, 21.636], [-6.972, -4.425, 21.554], [-7.495, 3.17, 21.542], [-9.413, -2.509, 21.302], [-2.092, -0.534, 21.568], [-4.178, -6.142, 21.454]]}, "structure_relaxed_in_r2scan": {"lattice_angstrom": [[-8.029, 5.667, 0.0], [-4.015, -11.333, 0.0], [-0.654, 0.426, 40.227]], "species": ["Zr", "Zr", "Zr", "Zr", "Zr", "Zr", "Cu", "Cu", "Cu", "As", "Cu", "Cu", "Cu", "As", "Ga", "Zr", "Zr", "Zr", "Ga", "Zr", "Ga", "Zr", "Zr", "Zr", "Zr", "As", "Ga", "Zr", "As", "As", "Al", "Al", "As", "As", "Zr", "As", "Al", "Al", "Al", "As", "As", "As", "As", "Ga", "Ga", "As", "As", "As", "Ga", "Ga", "Ga", "Al", "Al", "Al", "Al", "As", "Al", "As", "As", "As", "As", "Ga", "As", "Ga", "As", "Ga", "As", "Ga", "As", "Ga", "As", "Al", "Al", "Al", "Al", "Al", "As", "As", "As", "As", "As", "Ga", "As", "Ga", "As", "Ga", "As", "Ga", "As", "Ga", "As", "Al", "Al", "Al", "Al", "Al", "As", "As", "As", "As", "As", "Ga", "As", "Ga", "As", "Ga", "As", "Ga", "As", "Ga", "As", "Al", "Al", "Al", "Al", "Al", "As", "As", "As", "As", "As", "Ga", "As", "Ga", "As", "Ga", "As", "Ga", "As", "Ga", "As", "As", "As", "As", "As", "Al", "Al", "Al", "As", "Al", "Al", "Ga", "Ga", "Ga", "As", "Zr", "Ga", "As", "As", "As", "Ga", "Zr", "Al", "Zr", "As", "As", "Zr", "Zr", "Zr", "Zr", "Zr", "As", "Zr", "Zr", "Zr", "Zr", "As", "Zr", "As", "Cu", "Cu", "Cu", "Cu", "Cu", "Cu", "Zr", "Zr", "Zr", "Zr", "Zr", "Zr", "Zr", "Zr", "Zr", "Zr", "Zr", "Zr", "Cu", "Cu", "Cu", "Cu", "Cu", "Cu", "Zr", "Zr", "Zr", "Zr", "Zr", "Zr", "Zr", "Zr", "Zr", "Zr", "Zr", "Zr", "Cu", "Cu", "Cu", "Cu", "Cu", "Cu", "Zr", "Zr", "Zr", "Zr", "Zr", "Zr"], "cartesian_positions_angstrom": [[-11.541, -3.89, -18.206], [-4.235, -2.206, -17.886], [-6.956, -0.516, -17.779], [-6.233, -7.826, -17.824], [-9.121, -5.948, -17.732], [-1.559, -3.955, -17.508], [-9.549, -1.294, -17.067], [-1.705, 0.901, -16.68], [-4.538, -5.137, -16.607], [-4.731, 2.936, -16.593], [-6.353, -2.84, -16.398], [-7.878, 3.835, -16.449], [-6.761, 1.597, -16.162], [-2.304, -1.599, -15.955], [-11.361, -5.306, -15.952], [-9.115, -3.63, -15.831], [-4.085, -8.045, -15.627], [-4.436, 0.099, -15.344], [-2.373, -5.566, -15.381], [-6.931, -5.977, -15.246], [-6.76, -8.933, -15.046], [-7.74, -0.77, -14.628], [-4.183, -3.146, -14.554], [-8.752, 2.34, -14.365], [-5.932, 4.09, -14.298], [-6.969, -3.467, -14.161], [-4.518, -5.781, -13.92], [-1.324, 0.284, -13.895], [-6.322, 1.359, -13.744], [-10.849, -4.21, -13.736], [-5.622, -7.984, -12.931], [-2.162, -5.284, -12.908], [-4.022, -1.146, -12.561], [-7.852, -6.885, -12.49], [-3.993, 1.707, -12.415], [-8.053, 4.148, -12.276], [-5.988, -2.697, -12.0], [-2.188, -2.754, -11.988], [-9.942, -2.926, -11.839], [-8.053, -1.363, -11.929], [-3.714, -6.957, -11.698], [-2.049, 1.455, -10.222], [-5.958, 1.58, -10.214], [-7.964, -5.764, -10.216], [-8.12, 5.579, -10.164], [-6.016, -4.212, -10.053], [-10.035, -4.428, -9.974], [-2.022, -4.122, -9.932], [-7.972, 0.157, -10.017], [-4.002, -5.549, -9.766], [-4.047, 0.185, -9.689], [-6.056, -8.563, -8.093], [-5.971, 2.82, -8.083], [-10.023, -2.868, -8.049], [-6.096, -2.836, -8.03], [-7.994, -7.077, -8.087], [-1.962, -2.764, -7.944], [-7.991, 4.262, -8.056], [-8.057, -1.369, -8.058], [-4.044, -1.491, -7.975], [-4.028, -7.153, -7.955], [-8.029, -5.667, -6.022], [-6.022, 1.422, -6.022], [-8.029, 0.0, -6.022], [-10.037, -4.245, -6.022], [-4.015, -5.667, -6.022], [-6.022, -9.911, -6.022], [-4.015, 0.0, -6.022], [-6.022, -4.245, -6.022], [0.0, 0.0, -6.022], [-2.007, -4.245, -6.022], [-6.022, 2.833, -4.015], [-10.037, -2.833, -4.015], [-6.022, -8.5, -4.015], [-6.022, -2.833, -4.015], [-2.007, -2.833, -4.015], [-8.029, -7.089, -4.015], [-8.029, -1.422, -4.015], [-4.015, -7.089, -4.015], [-4.015, -1.422, -4.015], [-8.029, 4.245, -4.015], [-8.029, -5.667, -2.007], [-6.022, 1.422, -2.007], [-8.029, 0.0, -2.007], [-10.037, -4.245, -2.007], [-4.015, -5.667, -2.007], [-6.022, -9.911, -2.007], [-4.015, 0.0, -2.007], [-6.022, -4.245, -2.007], [0.0, 0.0, -2.007], [-2.007, -4.245, -2.007], [-6.022, 2.833, 0.0], [-10.037, -2.833, 0.0], [-6.022, -8.5, 0.0], [-6.022, -2.833, 0.0], [-2.007, -2.833, 0.0], [-8.029, -7.089, 0.0], [-8.029, -1.422, 0.0], [-4.015, -7.089, 0.0], [-4.015, -1.422, 0.0], [-8.029, 4.245, 0.0], [-8.029, -5.667, 2.007], [-6.022, 1.422, 2.007], [-8.029, 0.0, 2.007], [-10.037, -4.245, 2.007], [-4.015, -5.667, 2.007], [-6.022, -9.911, 2.007], [-4.015, 0.0, 2.007], [-6.022, -4.245, 2.007], [0.0, 0.0, 2.007], [-2.007, -4.245, 2.007], [-6.022, 2.833, 4.015], [-10.037, -2.833, 4.015], [-6.022, -8.5, 4.015], [-6.022, -2.833, 4.015], [-2.007, -2.833, 4.015], [-8.029, -7.089, 4.015], [-8.029, -1.422, 4.015], [-4.015, -7.089, 4.015], [-4.015, -1.422, 4.015], [-8.029, 4.245, 4.015], [-8.029, -5.667, 6.022], [-6.022, 1.422, 6.022], [-8.029, 0.0, 6.022], [-10.037, -4.245, 6.022], [-4.015, -5.667, 6.022], [-6.022, -9.911, 6.022], [-4.015, 0.0, 6.022], [-6.022, -4.245, 6.022], [0.0, 0.0, 6.022], [-2.007, -4.245, 6.022], [-8.029, -1.787, 7.793], [-7.925, -7.03, 8.002], [-4.014, -1.435, 8.067], [-8.026, 4.44, 8.09], [-5.944, -8.516, 8.009], [-1.889, -2.751, 8.01], [-10.183, -2.911, 8.069], [-3.998, -7.012, 8.025], [-6.066, 2.897, 8.165], [-5.911, -3.022, 8.126], [-4.995, 0.648, 9.063], [-7.294, -0.181, 9.484], [-7.857, -5.479, 10.016], [-9.012, 1.665, 10.011], [-4.212, 3.048, 10.388], [-0.309, -0.234, 10.467], [-5.834, -9.485, 10.336], [-5.287, -4.181, 10.384], [-10.481, -3.418, 10.537], [-9.948, -0.651, 10.591], [-7.88, -2.789, 10.569], [-7.019, 3.068, 10.892], [-4.675, -6.865, 10.679], [-5.371, 0.871, 11.641], [-2.536, -1.495, 11.614], [-5.154, -1.784, 11.79], [-9.747, -5.739, 12.122], [-2.962, -4.176, 12.061], [-7.89, 0.166, 12.285], [-4.262, -9.399, 12.571], [-7.58, -7.62, 12.902], [-3.074, 0.853, 12.996], [-6.478, -4.962, 12.776], [-9.973, -1.957, 13.0], [-8.477, 4.416, 13.237], [-7.346, -2.408, 13.282], [-6.026, 2.631, 13.518], [-4.254, -6.358, 13.461], [-3.102, -1.896, 14.044], [-5.531, -0.028, 14.186], [-5.711, -8.016, 14.415], [-8.675, 1.914, 14.278], [-10.581, -4.508, 14.394], [-8.349, -6.114, 14.534], [-5.442, -2.747, 15.192], [-2.985, -4.73, 15.219], [-8.327, -0.752, 15.349], [-5.145, -10.498, 15.46], [-7.935, -8.629, 15.61], [-6.589, 4.578, 15.736], [-5.86, -5.733, 16.064], [-3.894, -0.245, 16.309], [-8.396, -3.793, 15.791], [-6.673, 1.54, 16.411], [-3.238, -7.762, 15.916], [-1.388, -2.16, 16.379], [-6.352, -1.151, 17.455], [-8.258, -6.336, 17.234], [-9.166, 1.032, 17.53], [-10.877, -4.482, 17.164], [-3.925, -2.91, 17.533], [-5.745, -8.29, 17.178], [-4.407, 2.078, 18.504], [-6.43, -3.714, 18.314], [-7.095, 3.804, 18.509], [-9.049, -1.763, 18.222], [-1.585, 0.195, 18.419], [-3.632, -5.543, 18.273], [-6.422, -6.621, 19.333], [-4.349, -0.852, 19.403], [-9.16, -4.75, 19.256], [-7.136, 0.82, 19.466], [-3.789, -8.458, 19.151], [-1.869, -2.835, 19.527], [-6.84, -1.863, 20.201], [-8.932, -7.257, 20.408], [-9.686, 0.29, 20.59], [-11.571, -5.537, 20.318], [-4.513, -3.616, 20.228], [-6.494, -9.33, 20.448], [-4.884, 1.322, 21.622], [-6.972, -4.371, 21.613], [-7.499, 3.125, 21.518], [-9.416, -2.484, 21.23], [-2.06, -0.532, 21.53], [-4.182, -6.11, 21.43]]}}], "notes_on_the_results": {"notes": ["in all of its cells the two crystals have mixed, so the interface isn't abrupt: the barrier there is that of the mixed layer found, and not of the contact's own crystal and face, and the interface energy includes the heat of that reaction, as far as this thin cell and short search let it go", "the search could add or remove atoms at the chemical potentials given, as if from a reservoir, and the interface energy includes what that gained; had the two crystals been their only source, with pure elements left over or the alloy's proportions shifted, the same cells would give −0.38 J/m², or less if those elements reacted in turn"]}, "run_times": ["structure search with the learned potential PET-MAD, 5 runs (183 to 226 atoms): 629 to 1,079 s each on 16 vCPUs (AMD EPYC).", "r²SCAN relaxation in our DFT code, 2 runs (190 to 217 atoms): 226 to 578 s each on 60 vCPUs (AMD EPYC).", "r²SCAN single point in our DFT code (190 atoms): 2,327 s on 60 vCPUs (Intel Xeon).", "r²SCAN relaxation in our DFT code (183 atoms): 458 s on 16 vCPUs (AMD EPYC).", "r²SCAN single point in our DFT code, 2 runs (183 to 217 atoms): 139 to 147 s each on 60 vCPUs (AMD EPYC)."]}